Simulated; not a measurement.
{"title": "W dissolved in NiSi", "series": ["Guests in NiSi, between the sites", "Guests in NiSi, on the Ni site", "Guests in NiSi, on the Si site", "W in silicides, between the sites", "W in silicides, on a metal's site", "W in silicides, on a non-metal's site"], "method": "Plane-wave PAW DFT in our DFT code, in a neutral periodic cell of the ideal crystal, of fixed size, at 0 K, with no zero-point energy or spin–orbit coupling. The learned potential PET-MAD-S 1.6 proposed starting structures, and gives none of the values. r²SCAN relaxed them with quicker settings: a 2×2×2 k-mesh, a smearing of 0.2 eV, coarser grids, larger cores for a host's late metals, and plane waves that fade out around 390 eV. r²SCAN's energies are single points at those structures, on a 6×6×6 mesh (interpolated from a coarser one) with that cutoff at 510 eV and a search for lower electronic and magnetic states, and are extrapolated from a smearing of 0.1 eV to none. PBEsol, RPBE and optB86b-vdW gave single points on the coarse mesh, with spin only where r²SCAN has moments and with those structures stretched to each one's own lattice, and take r²SCAN's correction for the mesh.", "definitions": "A solution energy is that of putting one guest atom in the crystal, and is positive where that costs energy. The guest comes from body-centred cubic W. A removed host atom goes to a reservoir at either of two limits. Each is where the host meets that pure element (face-centred cubic Ni; diamond-cubic Si) or, if that comes first, where the other element's vacancies cost nothing. Each method has its own limits, which are named as in r²SCAN. These are outer bounds, which ignore antisites, the host's other compounds and any that the guest would form. A relaxation volume is by how much the defect would swell the crystal at a fixed shape (which the bulk modulus also assumes), from the cell's pressure. The strain energy is roughly what that swelling would take off the solution energy, and hasn't been taken off. A route's highest saddle includes the making of any vacancy, and so is its activation energy in equilibrium, along its easiest direction. Routes and sites that aren't listed aren't compared, and may be lower.", "known_errors": "These solution energies haven't been checked against measurements. Interstitials' barriers in compounds haven't been checked against measurements. In compounds, activation energies were on average 51% off the measured ones, and 9 of 10 were too high. That misses our mark for the values. In tests, a final mesh 1.6 times as dense moved 9 solution energies by 0.03 eV on average (0.9% of their size, and 0.06 eV at most). Cells of twice the size moved 15 solution energies by 0.05 eV on average (1.4% of their size, and 0.19 eV at most). VASP in our DFT code's place moved 9 solution energies by 0.01 eV on average (0.3% of their size, and 0.03 eV at most).", "host": {"name": "NiSi", "structure": "MnP type", "space_group": "Pnma (62)", "r²SCAN lattice constants, Å": [5.113, 3.343, 5.57], "r²SCAN bulk modulus, GPa": 182, "supercell": "96 sites, at least 11.14 Å from their images", "formation energy, eV per atom": {"r²SCAN": -0.47, "PBEsol": -0.59, "RPBE": -0.46, "optB86b-vdW": -0.49}, "r²SCAN mean Bader charges, e": {"Ni": -0.53, "Si": 0.53}, "r²SCAN chemical potentials, in eV from the pure elements'": {"Ni-rich": {"Ni": 0.0, "Si": -0.95}, "Si-rich": {"Ni": -0.95, "Si": 0.0}}}, "sites": {"on the Ni site": {"solution energy, eV": {"against pure Ni": {"r²SCAN": 2.05, "PBEsol": 2.14, "RPBE": 1.81, "optB86b-vdW": 1.95}, "Ni-rich": {"r²SCAN": 2.05, "PBEsol": 2.14, "RPBE": 1.81, "optB86b-vdW": 1.95}, "Si-rich": {"r²SCAN": 1.1, "PBEsol": 0.96, "RPBE": 0.89, "optB86b-vdW": 0.97}}, "agreement": "r²SCAN, PBEsol, RPBE and optB86b-vdW put its value against pure Ni from 1.81 to 2.14 eV, a spread of 16% of r²SCAN's value.", "in r²SCAN": {"guest's nearest atoms' distances, Å": {"Si": [2.36, 2.45, 2.46, 2.46, 2.46, 2.5], "Ni": [2.69, 2.69, 2.69, 2.78]}, "guest's Bader charge, e": 0.14, "guest's Bader volume, Å³": 15.3, "guest's moment, μB": 0.0, "relaxation volume, Å³": 8.7, "those distances in the perfect crystal, Å": {"Si": [2.26, 2.31, 2.31, 2.36, 2.39, 2.39], "Ni": [2.65, 2.65, 2.69, 2.69]}, "guest's distance from the site, Å": 0.16, "largest move of a host atom, Å": 0.16, "strain energy of the fixed cell, eV": 0.04, "atoms around the guest (x y z from it, Å)": "Si 1.84 0.00 1.49; Si -1.64 -1.76 0.48; Si -1.64 1.76 0.48; Si 1.04 1.64 -1.50; Si 1.04 -1.65 -1.50; Si -0.82 0.00 -2.36; Ni 0.13 1.77 2.02; Ni -2.57 0.00 -0.79; Ni 0.13 -1.78 2.02; Ni 2.66 0.00 -0.78; Ni 0.07 3.23 -0.17; Si -0.81 0.00 3.14; Ni 0.07 -3.24 -0.17"}}, "on the Si site": {"solution energy, eV": {"against pure Si": {"r²SCAN": 3.28, "PBEsol": 3.3, "RPBE": 3.05, "optB86b-vdW": 3.13}, "Ni-rich": {"r²SCAN": 2.34, "PBEsol": 2.12, "RPBE": 2.13, "optB86b-vdW": 2.15}, "Si-rich": {"r²SCAN": 3.28, "PBEsol": 3.3, "RPBE": 3.05, "optB86b-vdW": 3.13}}, "agreement": "r²SCAN, PBEsol, RPBE and optB86b-vdW put its value against pure Si from 3.05 to 3.30 eV, a spread of 8% of r²SCAN's value.", "in r²SCAN": {"guest's nearest atoms' distances, Å": {"Ni": [2.38, 2.39, 2.5, 2.52, 2.54, 2.55], "Si": [2.63, 2.64, 2.84, 3.08]}, "guest's Bader charge, e": 0.78, "guest's Bader volume, Å³": 14.6, "guest's moment, μB": 0.0, "relaxation volume, Å³": 4.3, "those distances in the perfect crystal, Å": {"Ni": [2.26, 2.31, 2.31, 2.36, 2.39, 2.39], "Si": [2.65, 2.65]}, "guest's distance from the site, Å": 0.32, "largest move of a host atom, Å": 0.3, "strain energy of the fixed cell, eV": 0.01, "atoms around the guest (x y z from it, Å)": "Ni 0.85 -1.94 -1.09; Ni 0.84 1.95 -1.09; Ni 0.65 0.01 2.42; Ni -1.86 0.01 1.71; Ni -1.84 -1.73 -0.30; Ni -1.83 1.75 -0.30; Si 1.60 -1.71 1.18; Si 1.60 1.74 1.18; Si 2.37 0.01 -1.56; Si -2.68 0.01 -1.52; Ni 0.65 0.01 -3.04; Si -0.90 -1.69 -2.49; Si -0.91 1.71 -2.49; Si -0.22 -3.35 0.31; Si -0.22 3.38 0.31"}}, "added, as an interstitial": {"solution energy, eV": {"r²SCAN": 2.67, "PBEsol": 2.73, "RPBE": 2.36, "optB86b-vdW": 2.53}, "agreement": "r²SCAN, PBEsol, RPBE and optB86b-vdW put it from 2.36 to 2.73 eV, a spread of 14% of r²SCAN's value.", "in r²SCAN": {"form": "The guest is on a site of Ni, 0.2 Å from its centre. An atom of Ni (3.2 Å from the guest) lies off the sites, 2.13 Å from an atom of Si.", "guest's nearest atoms' distances, Å": {"Si": [2.39, 2.46, 2.46, 2.47, 2.47, 2.51, 3.03], "Ni": [2.73, 2.73, 2.73, 2.83]}, "guest's Bader charge, e": 0.15, "guest's Bader volume, Å³": 15.4, "guest's moment, μB": 0.0, "relaxation volume, Å³": 20.7, "atoms around the guest (x y z from it, Å)": "Si 2.06 0.00 -1.21; Si -1.67 -1.76 -0.43; Si -1.67 1.75 -0.43; Si 1.02 -1.64 1.54; Si 1.01 1.65 1.54; Si -0.83 0.00 2.37; Ni 0.07 -1.92 -1.93; Ni 0.07 1.92 -1.93; Ni -2.60 0.00 0.83; Ni 2.67 0.00 0.92; Si -1.13 0.00 -2.82; Ni 0.99 0.00 -3.05; Ni 0.04 3.25 0.24; Ni 0.04 -3.25 0.24", "strain energy of the fixed cell, eV": 0.21}}}, "compared": {"Ni-rich": {"lowest of these sites": {"r²SCAN": "Ni site", "PBEsol": "Si site", "RPBE": "Ni site", "optB86b-vdW": "Ni site"}, "each route's highest saddle over the guest on its lowest site, eV": {"as an interstitial": {"r²SCAN": 3.72, "PBEsol": 3.58, "RPBE": 3.48, "optB86b-vdW": 3.62}, "by Ni vacancies": {"r²SCAN": 4.17, "PBEsol": 3.98, "RPBE": 3.91, "optB86b-vdW": 3.91}}, "lowest of these routes": {"r²SCAN": "as an interstitial", "PBEsol": "as an interstitial", "RPBE": "as an interstitial", "optB86b-vdW": "as an interstitial"}}, "Si-rich": {"lowest of these sites": {"r²SCAN": "Ni site", "PBEsol": "Ni site", "RPBE": "Ni site", "optB86b-vdW": "Ni site"}, "each route's highest saddle over the guest on its lowest site, eV": {"as an interstitial": {"r²SCAN": 4.67, "PBEsol": 4.75, "RPBE": 4.41, "optB86b-vdW": 4.6}, "by Ni vacancies": {"r²SCAN": 3.22, "PBEsol": 2.78, "RPBE": 2.98, "optB86b-vdW": 2.93}}, "lowest of these routes": {"r²SCAN": "by Ni vacancies", "PBEsol": "by Ni vacancies", "RPBE": "by Ni vacancies", "optB86b-vdW": "by Ni vacancies"}}}, "run_times": ["r²SCAN relaxation of the perfect supercell, in our DFT code (96 atoms): 26 s on 16 vCPUs (AMD EPYC).", "r²SCAN single points at the full cutoff, on the fine mesh with a search for lower electronic states, and on the coarse mesh, in our DFT code, 14 runs (96 to 97 atoms): 895 to 1,176 s each on 16 vCPUs (AMD EPYC, Intel Xeon).", "single points in PBEsol, RPBE, optB86b-vdW, in our DFT code, 4 runs (96 to 97 atoms): 66 to 1,278 s each on 8 vCPUs (AMD EPYC, Intel Xeon).", "relaxations of a reference crystal or molecule in each functional, in our DFT code, 8 runs (1 to 8 atoms): 6 to 66 s each on 8 vCPUs (AMD EPYC).", "a search for single sites' forms with the learned potential PET-MAD-S 1.6, which only proposes structures, 2 runs (96 atoms): 88 to 91 s each on 4 vCPUs (AMD EPYC, Intel Xeon).", "r²SCAN relaxations of one site, in our DFT code, 2 runs (96 atoms): 87 to 97 s each on 8 vCPUs (AMD EPYC).", "a search for forms and paths with the learned potential PET-MAD-S 1.6, which only proposes structures, 2 runs (97 atoms): 1,874 to 2,498 s each on 8 vCPUs (AMD EPYC).", "a stretch of the search for the lowest path, which is many r²SCAN relaxations and elastic bands, in our DFT code, 13 runs (97 atoms): 1,747 to 3,138 s each on 16 vCPUs (AMD EPYC, Intel Xeon)."]}